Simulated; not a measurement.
{"formula": "CrRh8", "space_group": "I4/mmm", "property": "magnetic moments under pressure", "method": {"name": "r²SCAN, from cells of slightly less and more volume with the shape and atoms relaxed, at 0 K", "program": "dft", "known_error": "In our tests of r²SCAN on three strongly magnetic metals, the net moment's fall with pressure was within 12% of the measured one in two of them, but three times too small in YFe₂, and in 29 crystals whose d ln m/d ln V was 1 or more, another meta-GGA found no magnetic order in half, and typically differed by a factor of two in the rest."}, "notes": ["The remaining notes are on the crystal's structure and ground state.", "r²SCAN puts the magnetic metals Cr, Fe and Co too low in energy beside many of their compounds, so one that has been made can seem unstable, most of all where that element is among its competing phases.", "r²SCAN can give a metal moments that are too large, or that the real one lacks, and can choose the wrong order."], "values": {"log_moment_slope_with_log_volume": 3.43, "hydrostatic_bulk_modulus_GPa": 251}, "structure": {"cell": {"a": 8.054, "c": 3.789}, "sites": [["Cr", "2a", 0, 0, 0], ["Rh", "8h", 0.3359, 0.3359, 0], ["Rh", "8i", 0.3311, 0, 0]], "relaxed_in": "r²SCAN", "starting_structure": "a calculated one, made by putting other elements into a structure from the Materials Project or the Crystallography Open Database and relaxing it with the learned potential PET-OMat"}, "ground_state": {"method": "r²SCAN", "program": "dft", "energy_above_hull_meV_per_atom": 3, "magnetic_order": "ferrimagnetic"}, "notes_on_the_results": {"notes": ["With 2% less and more volume (steps of 0.02 in ln V), and the shape and atoms relaxed, in the same magnetic order, the pressure changes by +5.28 and −4.76 GPa, which is a bulk modulus of 251 GPa. Each 1% of volume changes a by 0.34% and c by 0.33%.", "The integral of the spin density's size, which is 0.59 μB per atom, changes by −6.73% when squeezed and by +6.99% when stretched, so d ln m/d ln V is 3.43. The net moment changes by +0.079 and −0.111 μB per formula unit."]}, "run_times": {"this_property": ["r²SCAN relaxation in a fixed cell, 5 runs (9 atoms, 648 k-points, spin-polarised): from 13 s (1 step) to 27 s (3 steps) on 16 vCPUs (AMD EPYC), summing to 93 s."]}}